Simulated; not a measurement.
{"formula": "NaBePO4", "space_group": "P2_1/c", "property": "the electronic and static permittivities, Born charges and optical vibrations at Γ", "method": {"name": "the dielectric response, starting from the crystal as relaxed in revPBE", "program": "our DFT code", "run_in": "revPBE", "as_run": ["Our DFT code calculated the response to a field and the vibrations at Γ by perturbation theory in revPBE, for the relaxed crystal."], "by_quantity": ["birefringence: revPBE, of the electrons alone, at long wavelengths; in size", "refractive index: revPBE, of the electrons alone, at long wavelengths"], "in_general": "Perturbation theory gives the electronic permittivity and, except in most magnets, the Born charges. Where it can't take the ground state's functional, another stands in. Harmonic vibrations give the ions' part. Against measurements, r²SCAN's electronic permittivity was typically 5% off (HSE06's 2%), at worst 31% high or 66% low, and the top frequency 3%. Across 120 crystals, r²SCAN's static permittivity was typically 4% off below 20, and 21% above. Our DFT code gives the electrons' response and force constants. A repeat uses VASP. Our own scripts take slopes where runs give only forces or Berry phases, impose symmetry and sum rules, find the modes, and apply Gonze and Lee's formulas."}, "notes": ["Our DFT code calculated the response to a field and the vibrations at Γ by perturbation theory in revPBE, for the relaxed crystal."], "values": {"electronic_permittivity": 2.47, "static_permittivity": 7.6, "refractive_index": 1.573, "birefringence": 0.01, "lowest_optical_vibration_at_Γ_in_cm⁻¹": 65, "highest_vibration_at_Γ_without_the_longitudinal_shift_in_cm⁻¹": 1114, "highest_vibration_at_Γ_with_the_longitudinal_shift_in_cm⁻¹": 1123}, "structure": {"cell": {"a": 8.333, "b": 8.01, "c": 16.738, "beta": 119.75}, "sites": [["Na", "4e", 0.0033, -0.0017, 0.2497], ["Na", "4e", 0.2958, 0.0295, 0.0689], ["Na", "4e", 0.3586, 0.0254, 0.5866], ["Be", "4e", 0.0154, 0.1697, 0.4186], ["Be", "4e", 0.321, 0.1701, 0.2415], ["Be", "4e", 0.3407, 0.6694, 0.4097], ["P", "4e", 0.0234, 0.7077, 0.9187], ["P", "4e", 0.32, 0.7116, 0.7386], ["P", "4e", 0.3393, 0.2083, 0.9091], ["O", "4e", 0.0672, 0.2472, 0.521], ["O", "4e", 0.0946, 0.5246, 0.9338], ["O", "4e", 0.1209, 0.233, 0.6847], ["O", "4e", 0.1301, 0.2246, 0.8784], ["O", "4e", 0.1914, 0.6736, 0.4473], ["O", "4e", 0.2085, 0.6718, 0.1543], ["O", "4e", 0.255, 0.7325, 0.8109], ["O", "4e", 0.2818, 0.5273, 0.7044], ["O", "4e", 0.3783, 0.0265, 0.8912], ["O", "4e", 0.391, 0.1711, 0.3524], ["O", "4e", 0.4567, 0.2484, 0.5138], ["O", "4e", 0.4697, 0.2496, 0.2143]], "relaxed_in": "revPBE", "starting_structure": "a measured one from the Crystallography Open Database"}, "notes_on_the_results": {"notes": ["Electronic permittivity ε∞, with the ions held: 2.46 along b, and from 2.48 to 2.49 in the plane of a and c, with a mean of 2.47. Well below the gap and above the vibrations, the mean gives a refractive index of 1.573, and the birefringence is 0.010.", "Born charges in e, as means over directions, with their range over an element's sites: Na +1.14 to +1.17, Be +2.00 to +2.06, P +3.33 to +3.38, O −1.67 to −1.61.", "Static permittivity, with the ions free and the cell held: 7.81 along b, and from 7.38 to 7.60 in the plane of a and c, with a mean of 7.60. Of the 5.12 that the ions add to the mean, 0.40 comes from the vibration at 99 cm⁻¹ (kinetic energy 78% Na and 15% O). The lowest vibration that adds 0.1 or more is at 68 cm⁻¹ (72% O, 13% Na and 12% P), and adds 0.15. The polar vibrations' mean frequency, weighted by what each adds and taken over inverse squares, is 144 cm⁻¹.", "Optical vibrations at Γ, without the longitudinal shift, run from 65 to 1114 cm⁻¹, and number 249. The lowest one's kinetic energy is 65% O, 18% P and 13% Na, and the highest one's 61% O and 38% P. With the field that a long polar wave brings, the highest frequency in any direction is 1123 cm⁻¹."]}, "run_times": {"this_calculation": ["Our DFT code, revPBE DFPT Γ-point phonons, permittivity and Born charges with their ground state (84 atoms, 12 k-points, further k-points of its own for the field's response): 5.2 min on 16 vCPUs (AMD EPYC)."]}}